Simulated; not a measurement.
{"formula": "CuB2O4", "space_group": "I-42d", "property": "shifts of the vibrations at Γ with pressure", "method": {"name": "harmonic modes at Γ, from force constants by displacements in r²SCAN, in cells with 2% less and more volume, with the shape and atoms relaxed, in the same magnetic order", "program": "The DFT code, with our own scripts for the modes and their slopes", "known_error": "We haven't tested a magnet's slopes against measurement, but in 14 insulators without moments, half of 62 measured slopes, all under 10 cm⁻¹ per GPa, were met within 0.4."}, "notes": ["A Grüneisen parameter is −d ln ν/d ln V, and a slope is that times the frequency over the bulk modulus, both at zero pressure and 0 K.", "In our tests, two codes' Grüneisen parameters differed by up to 0.15 for lines above 170 cm⁻¹, and mostly by up to 0.4 for those from 90 to 150, and none under 90 was compared. For a line near 90 cm⁻¹ that pressure softens fast, they were −5.9 and −4.4.", "Polar modes are taken at their transverse frequencies.", "The magnetic order lowers the symmetry, and so splits some lines. Their means are given.", "The remaining notes are on the crystal's structure and ground state.", "r²SCAN can choose the wrong magnetic order, or give one to a crystal that really has none."], "caution": "The crystal's structure or ground state is in some doubt; see the notes after the results.", "values": {"highest_mode_slope_cm-1_per_GPa": 4.7, "highest_mode_gruneisen_parameter": 0.75, "least_gruneisen_parameter_of_modes_from_50_cm-1": -0.8, "modes": [{"frequency_cm-1": 110, "symmetry": "B2", "allowed_in": "Raman and infrared", "gruneisen_parameter": -0.1, "slope_cm-1_per_GPa": 0.0, "kinetic_energy_and_motion": "Cu 73%, O 23%"}, {"frequency_cm-1": 131, "symmetry": "A2", "allowed_in": "neither Raman nor infrared", "gruneisen_parameter": -0.8, "slope_cm-1_per_GPa": -0.5, "kinetic_energy_and_motion": "Cu 88%"}, {"frequency_cm-1": 144, "symmetry": "E", "allowed_in": "Raman and infrared", "gruneisen_parameter": -0.4, "slope_cm-1_per_GPa": -0.3, "kinetic_energy_and_motion": "Cu 88%"}, {"frequency_cm-1": 147, "symmetry": "B1", "allowed_in": "Raman", "gruneisen_parameter": -0.2, "slope_cm-1_per_GPa": -0.2, "kinetic_energy_and_motion": "Cu 99%"}, {"frequency_cm-1": 150, "symmetry": "B2", "allowed_in": "Raman and infrared", "gruneisen_parameter": -0.1, "slope_cm-1_per_GPa": -0.1, "kinetic_energy_and_motion": "Cu 92%"}, {"frequency_cm-1": 190, "symmetry": "E", "allowed_in": "Raman and infrared", "gruneisen_parameter": 1.19, "slope_cm-1_per_GPa": 1.2, "kinetic_energy_and_motion": "Cu 72%, O 21%"}, {"frequency_cm-1": 203, "symmetry": "A2", "allowed_in": "neither Raman nor infrared", "gruneisen_parameter": 0.73, "slope_cm-1_per_GPa": 0.8, "kinetic_energy_and_motion": "O 53%, Cu 40%"}, {"frequency_cm-1": 210, "symmetry": "A2", "allowed_in": "neither Raman nor infrared", "gruneisen_parameter": 1.35, "slope_cm-1_per_GPa": 1.5, "kinetic_energy_and_motion": "Cu 55%, O 37%"}, {"frequency_cm-1": 210, "symmetry": "B2", "allowed_in": "Raman and infrared", "gruneisen_parameter": 0.06, "slope_cm-1_per_GPa": 0.1, "kinetic_energy_and_motion": "O 58%, Cu 30%"}, {"frequency_cm-1": 211, "symmetry": "E", "allowed_in": "Raman and infrared", "gruneisen_parameter": 1.16, "slope_cm-1_per_GPa": 1.3, "kinetic_energy_and_motion": "Cu 77%, O 20%"}, {"frequency_cm-1": 219, "symmetry": "E", "allowed_in": "Raman and infrared", "gruneisen_parameter": 1.56, "slope_cm-1_per_GPa": 1.8, "kinetic_energy_and_motion": "Cu 86%"}, {"frequency_cm-1": 248, "symmetry": "A1", "allowed_in": "Raman", "gruneisen_parameter": 1.11, "slope_cm-1_per_GPa": 1.5, "kinetic_energy_and_motion": "Cu 83%"}, {"frequency_cm-1": 257, "symmetry": "B1", "allowed_in": "Raman", "gruneisen_parameter": 0.91, "slope_cm-1_per_GPa": 1.2, "kinetic_energy_and_motion": "Cu 79%, O 16%"}, {"frequency_cm-1": 259, "symmetry": "B2", "allowed_in": "Raman and infrared", "gruneisen_parameter": 0.47, "slope_cm-1_per_GPa": 0.6, "kinetic_energy_and_motion": "O 86%"}, {"frequency_cm-1": 262, "symmetry": "E", "allowed_in": "Raman and infrared", "gruneisen_parameter": 0.61, "slope_cm-1_per_GPa": 0.8, "kinetic_energy_and_motion": "O 69%, Cu 23%"}, {"frequency_cm-1": 272, "symmetry": "A2", "allowed_in": "neither Raman nor infrared", "gruneisen_parameter": -0.16, "slope_cm-1_per_GPa": -0.2, "kinetic_energy_and_motion": "O 88%"}, {"frequency_cm-1": 279, "symmetry": "B2", "allowed_in": "Raman and infrared", "gruneisen_parameter": 0.67, "slope_cm-1_per_GPa": 1.0, "kinetic_energy_and_motion": "O 64%, Cu 32%"}, {"frequency_cm-1": 279, "symmetry": "E", "allowed_in": "Raman and infrared", "gruneisen_parameter": 0.51, "slope_cm-1_per_GPa": 0.8, "kinetic_energy_and_motion": "O 70%, Cu 16%"}, {"frequency_cm-1": 302, "symmetry": "E", "allowed_in": "Raman and infrared", "gruneisen_parameter": 1.07, "slope_cm-1_per_GPa": 1.7, "kinetic_energy_and_motion": "O 58%, Cu 35%"}, {"frequency_cm-1": 310, "symmetry": "A2", "allowed_in": "neither Raman nor infrared", "gruneisen_parameter": 0.63, "slope_cm-1_per_GPa": 1.0, "kinetic_energy_and_motion": "O 85%"}, {"frequency_cm-1": 316, "symmetry": "B2", "allowed_in": "Raman and infrared", "gruneisen_parameter": 1.52, "slope_cm-1_per_GPa": 2.5, "kinetic_energy_and_motion": "O 69%, Cu 19%"}, {"frequency_cm-1": 332, "symmetry": "A1", "allowed_in": "Raman", "gruneisen_parameter": 0.71, "slope_cm-1_per_GPa": 1.2, "kinetic_energy_and_motion": "O 73%, B 23%"}, {"frequency_cm-1": 356, "symmetry": "B1", "allowed_in": "Raman", "gruneisen_parameter": 1.05, "slope_cm-1_per_GPa": 2.0, "kinetic_energy_and_motion": "O 85%"}, {"frequency_cm-1": 357, "symmetry": "E", "allowed_in": "Raman and infrared", "gruneisen_parameter": 0.72, "slope_cm-1_per_GPa": 1.4, "kinetic_energy_and_motion": "O 87%"}, {"frequency_cm-1": 372, "symmetry": "A2", "allowed_in": "neither Raman nor infrared", "gruneisen_parameter": 0.4, "slope_cm-1_per_GPa": 0.8, "kinetic_energy_and_motion": "O 86%"}, {"frequency_cm-1": 383, "symmetry": "B1", "allowed_in": "Raman", "gruneisen_parameter": 0.85, "slope_cm-1_per_GPa": 1.7, "kinetic_energy_and_motion": "O 84%"}, {"frequency_cm-1": 388, "symmetry": "E", "allowed_in": "Raman and infrared", "gruneisen_parameter": 0.94, "slope_cm-1_per_GPa": 1.9, "kinetic_energy_and_motion": "O 78%, Cu 18%"}, {"frequency_cm-1": 398, "symmetry": "A1", "allowed_in": "Raman", "gruneisen_parameter": 0.67, "slope_cm-1_per_GPa": 1.4, "kinetic_energy_and_motion": "O 89%"}, {"frequency_cm-1": 421, "symmetry": "E", "allowed_in": "Raman and infrared", "gruneisen_parameter": 1.15, "slope_cm-1_per_GPa": 2.6, "kinetic_energy_and_motion": "O 82%"}, {"frequency_cm-1": 422, "symmetry": "B2", "allowed_in": "Raman and infrared", "gruneisen_parameter": 0.84, "slope_cm-1_per_GPa": 1.9, "kinetic_energy_and_motion": "O 91%"}, {"frequency_cm-1": 439, "symmetry": "E", "allowed_in": "Raman and infrared", "gruneisen_parameter": 1.16, "slope_cm-1_per_GPa": 2.7, "kinetic_energy_and_motion": "O 78%, B 17%"}, {"frequency_cm-1": 466, "symmetry": "A1", "allowed_in": "Raman", "gruneisen_parameter": 0.91, "slope_cm-1_per_GPa": 2.2, "kinetic_energy_and_motion": "O 92%"}, {"frequency_cm-1": 475, "symmetry": "E", "allowed_in": "Raman and infrared", "gruneisen_parameter": 1.26, "slope_cm-1_per_GPa": 3.1, "kinetic_energy_and_motion": "O 82%"}, {"frequency_cm-1": 484, "symmetry": "B2", "allowed_in": "Raman and infrared", "gruneisen_parameter": 0.94, "slope_cm-1_per_GPa": 2.4, "kinetic_energy_and_motion": "O 89%"}, {"frequency_cm-1": 498, "symmetry": "E", "allowed_in": "Raman and infrared", "gruneisen_parameter": 0.81, "slope_cm-1_per_GPa": 2.1, "kinetic_energy_and_motion": "O 81%"}, {"frequency_cm-1": 507, "symmetry": "A2", "allowed_in": "neither Raman nor infrared", "gruneisen_parameter": 0.61, "slope_cm-1_per_GPa": 1.6, "kinetic_energy_and_motion": "O 70%, B 30%"}, {"frequency_cm-1": 515, "symmetry": "A2", "allowed_in": "neither Raman nor infrared", "gruneisen_parameter": 1.23, "slope_cm-1_per_GPa": 3.4, "kinetic_energy_and_motion": "O 90%"}, {"frequency_cm-1": 527, "symmetry": "B1", "allowed_in": "Raman", "gruneisen_parameter": 0.85, "slope_cm-1_per_GPa": 2.4, "kinetic_energy_and_motion": "O 78%, B 21%"}, {"frequency_cm-1": 556, "symmetry": "A2", "allowed_in": "neither Raman nor infrared", "gruneisen_parameter": 0.42, "slope_cm-1_per_GPa": 1.2, "kinetic_energy_and_motion": "O 58%, B 42%"}, {"frequency_cm-1": 558, "symmetry": "E", "allowed_in": "Raman and infrared", "gruneisen_parameter": 0.53, "slope_cm-1_per_GPa": 1.6, "kinetic_energy_and_motion": "O 72%, B 27%"}, {"frequency_cm-1": 568, "symmetry": "E", "allowed_in": "Raman and infrared", "gruneisen_parameter": 0.62, "slope_cm-1_per_GPa": 1.9, "kinetic_energy_and_motion": "O 68%, B 31%"}, {"frequency_cm-1": 586, "symmetry": "B2", "allowed_in": "Raman and infrared", "gruneisen_parameter": 0.33, "slope_cm-1_per_GPa": 1.0, "kinetic_energy_and_motion": "O 64%, B 36%"}, {"frequency_cm-1": 592, "symmetry": "A1", "allowed_in": "Raman", "gruneisen_parameter": 1.01, "slope_cm-1_per_GPa": 3.1, "kinetic_energy_and_motion": "O 79%, B 16%"}, {"frequency_cm-1": 596, "symmetry": "B1", "allowed_in": "Raman", "gruneisen_parameter": 0.68, "slope_cm-1_per_GPa": 2.1, "kinetic_energy_and_motion": "O 83%, B 16%"}, {"frequency_cm-1": 601, "symmetry": "A2", "allowed_in": "neither Raman nor infrared", "gruneisen_parameter": 1.25, "slope_cm-1_per_GPa": 4.0, "kinetic_energy_and_motion": "O 78%, B 18%"}, {"frequency_cm-1": 617, "symmetry": "B1", "allowed_in": "Raman", "gruneisen_parameter": 1.17, "slope_cm-1_per_GPa": 3.8, "kinetic_energy_and_motion": "O 88%"}, {"frequency_cm-1": 619, "symmetry": "E", "allowed_in": "Raman and infrared", "gruneisen_parameter": 1.01, "slope_cm-1_per_GPa": 3.3, "kinetic_energy_and_motion": "O 80%, B 17%"}, {"frequency_cm-1": 631, "symmetry": "A2", "allowed_in": "neither Raman nor infrared", "gruneisen_parameter": 0.26, "slope_cm-1_per_GPa": 0.9, "kinetic_energy_and_motion": "O 57%, B 43%"}, {"frequency_cm-1": 673, "symmetry": "E", "allowed_in": "Raman and infrared", "gruneisen_parameter": 1.06, "slope_cm-1_per_GPa": 3.8, "kinetic_energy_and_motion": "O 78%, B 21%"}, {"frequency_cm-1": 688, "symmetry": "B1", "allowed_in": "Raman", "gruneisen_parameter": 1.11, "slope_cm-1_per_GPa": 4.0, "kinetic_energy_and_motion": "O 83%, B 16%"}, {"frequency_cm-1": 692, "symmetry": "B2", "allowed_in": "Raman and infrared", "gruneisen_parameter": 0.59, "slope_cm-1_per_GPa": 2.1, "kinetic_energy_and_motion": "O 54%, B 45%"}, {"frequency_cm-1": 696, "symmetry": "A1", "allowed_in": "Raman", "gruneisen_parameter": 1.0, "slope_cm-1_per_GPa": 3.7, "kinetic_energy_and_motion": "O 86%"}, {"frequency_cm-1": 718, "symmetry": "A1", "allowed_in": "Raman", "gruneisen_parameter": 1.09, "slope_cm-1_per_GPa": 4.1, "kinetic_energy_and_motion": "O 87%"}, {"frequency_cm-1": 723, "symmetry": "E", "allowed_in": "Raman and infrared", "gruneisen_parameter": 0.74, "slope_cm-1_per_GPa": 2.8, "kinetic_energy_and_motion": "O 77%, B 22%"}, {"frequency_cm-1": 738, "symmetry": "B2", "allowed_in": "Raman and infrared", "gruneisen_parameter": 0.49, "slope_cm-1_per_GPa": 1.9, "kinetic_energy_and_motion": "O 70%, B 30%"}, {"frequency_cm-1": 776, "symmetry": "E", "allowed_in": "Raman and infrared", "gruneisen_parameter": 0.81, "slope_cm-1_per_GPa": 3.3, "kinetic_energy_and_motion": "O 73%, B 27%"}, {"frequency_cm-1": 778, "symmetry": "A1", "allowed_in": "Raman", "gruneisen_parameter": 0.93, "slope_cm-1_per_GPa": 3.8, "kinetic_energy_and_motion": "O 92%"}, {"frequency_cm-1": 788, "symmetry": "E", "allowed_in": "Raman and infrared", "gruneisen_parameter": 0.76, "slope_cm-1_per_GPa": 3.2, "kinetic_energy_and_motion": "O 88%"}, {"frequency_cm-1": 796, "symmetry": "B1", "allowed_in": "Raman", "gruneisen_parameter": 0.95, "slope_cm-1_per_GPa": 4.0, "kinetic_energy_and_motion": "O 84%"}, {"frequency_cm-1": 853, "symmetry": "B1", "allowed_in": "Raman", "gruneisen_parameter": 0.78, "slope_cm-1_per_GPa": 3.5, "kinetic_energy_and_motion": "O 79%, B 20%"}, {"frequency_cm-1": 862, "symmetry": "B2", "allowed_in": "Raman and infrared", "gruneisen_parameter": 0.96, "slope_cm-1_per_GPa": 4.4, "kinetic_energy_and_motion": "O 64%, B 36%; stretches B–O"}, {"frequency_cm-1": 866, "symmetry": "E", "allowed_in": "Raman and infrared", "gruneisen_parameter": 0.82, "slope_cm-1_per_GPa": 3.8, "kinetic_energy_and_motion": "O 61%, B 39%; stretches B–O"}, {"frequency_cm-1": 874, "symmetry": "A2", "allowed_in": "neither Raman nor infrared", "gruneisen_parameter": 1.18, "slope_cm-1_per_GPa": 5.4, "kinetic_energy_and_motion": "O 52%, B 48%; stretches B–O"}, {"frequency_cm-1": 882, "symmetry": "E", "allowed_in": "Raman and infrared", "gruneisen_parameter": 1.11, "slope_cm-1_per_GPa": 5.2, "kinetic_energy_and_motion": "O 52%, B 48%; stretches B–O"}, {"frequency_cm-1": 887, "symmetry": "B2", "allowed_in": "Raman and infrared", "gruneisen_parameter": 1.43, "slope_cm-1_per_GPa": 6.7, "kinetic_energy_and_motion": "O 58%, B 42%; stretches B–O"}, {"frequency_cm-1": 892, "symmetry": "A2", "allowed_in": "neither Raman nor infrared", "gruneisen_parameter": 1.57, "slope_cm-1_per_GPa": 7.4, "kinetic_energy_and_motion": "O 57%, B 43%; stretches B–O"}, {"frequency_cm-1": 898, "symmetry": "A1", "allowed_in": "Raman", "gruneisen_parameter": 0.94, "slope_cm-1_per_GPa": 4.5, "kinetic_energy_and_motion": "O 62%, B 38%; stretches B–O"}, {"frequency_cm-1": 906, "symmetry": "E", "allowed_in": "Raman and infrared", "gruneisen_parameter": 1.47, "slope_cm-1_per_GPa": 7.0, "kinetic_energy_and_motion": "O 58%, B 42%; stretches B–O"}, {"frequency_cm-1": 906, "symmetry": "A1", "allowed_in": "Raman", "gruneisen_parameter": 1.12, "slope_cm-1_per_GPa": 5.4, "kinetic_energy_and_motion": "O 71%, B 29%; stretches B–O"}, {"frequency_cm-1": 908, "symmetry": "E", "allowed_in": "Raman and infrared", "gruneisen_parameter": 0.99, "slope_cm-1_per_GPa": 4.8, "kinetic_energy_and_motion": "O 80%, B 20%; stretches B–O"}, {"frequency_cm-1": 910, "symmetry": "B2", "allowed_in": "Raman and infrared", "gruneisen_parameter": 1.25, "slope_cm-1_per_GPa": 6.0, "kinetic_energy_and_motion": "O 52%, B 48%; stretches B–O"}, {"frequency_cm-1": 918, "symmetry": "A2", "allowed_in": "neither Raman nor infrared", "gruneisen_parameter": 0.85, "slope_cm-1_per_GPa": 4.1, "kinetic_energy_and_motion": "O 85%; stretches B–O"}, {"frequency_cm-1": 928, "symmetry": "E", "allowed_in": "Raman and infrared", "gruneisen_parameter": 1.27, "slope_cm-1_per_GPa": 6.2, "kinetic_energy_and_motion": "O 55%, B 45%; stretches B–O"}, {"frequency_cm-1": 958, "symmetry": "B2", "allowed_in": "Raman and infrared", "gruneisen_parameter": 1.28, "slope_cm-1_per_GPa": 6.5, "kinetic_energy_and_motion": "B 62%, O 38%; stretches B–O"}, {"frequency_cm-1": 963, "symmetry": "A2", "allowed_in": "neither Raman nor infrared", "gruneisen_parameter": 1.22, "slope_cm-1_per_GPa": 6.2, "kinetic_energy_and_motion": "B 57%, O 43%; stretches B–O"}, {"frequency_cm-1": 972, "symmetry": "E", "allowed_in": "Raman and infrared", "gruneisen_parameter": 1.01, "slope_cm-1_per_GPa": 5.2, "kinetic_energy_and_motion": "B 87%; stretches B–O"}, {"frequency_cm-1": 986, "symmetry": "B2", "allowed_in": "Raman and infrared", "gruneisen_parameter": 0.85, "slope_cm-1_per_GPa": 4.4, "kinetic_energy_and_motion": "B 79%, O 21%; stretches B–O"}, {"frequency_cm-1": 995, "symmetry": "E", "allowed_in": "Raman and infrared", "gruneisen_parameter": 0.9, "slope_cm-1_per_GPa": 4.7, "kinetic_energy_and_motion": "B 71%, O 29%; stretches B–O"}, {"frequency_cm-1": 1010, "symmetry": "A1", "allowed_in": "Raman", "gruneisen_parameter": 0.81, "slope_cm-1_per_GPa": 4.3, "kinetic_energy_and_motion": "B 87%; stretches B–O"}, {"frequency_cm-1": 1017, "symmetry": "B1", "allowed_in": "Raman", "gruneisen_parameter": 1.01, "slope_cm-1_per_GPa": 5.4, "kinetic_energy_and_motion": "B 74%, O 26%; stretches B–O"}, {"frequency_cm-1": 1017, "symmetry": "E", "allowed_in": "Raman and infrared", "gruneisen_parameter": 0.97, "slope_cm-1_per_GPa": 5.2, "kinetic_energy_and_motion": "B 74%, O 26%; stretches B–O"}, {"frequency_cm-1": 1027, "symmetry": "B1", "allowed_in": "Raman", "gruneisen_parameter": 0.91, "slope_cm-1_per_GPa": 5.0, "kinetic_energy_and_motion": "B 62%, O 38%; stretches B–O"}, {"frequency_cm-1": 1049, "symmetry": "A2", "allowed_in": "neither Raman nor infrared", "gruneisen_parameter": 0.7, "slope_cm-1_per_GPa": 3.9, "kinetic_energy_and_motion": "B 82%, O 18%; stretches B–O"}, {"frequency_cm-1": 1059, "symmetry": "B2", "allowed_in": "Raman and infrared", "gruneisen_parameter": 0.86, "slope_cm-1_per_GPa": 4.8, "kinetic_energy_and_motion": "O 53%, B 47%; stretches B–O"}, {"frequency_cm-1": 1072, "symmetry": "B1", "allowed_in": "Raman", "gruneisen_parameter": 0.87, "slope_cm-1_per_GPa": 4.9, "kinetic_energy_and_motion": "B 65%, O 34%; stretches B–O"}, {"frequency_cm-1": 1073, "symmetry": "E", "allowed_in": "Raman and infrared", "gruneisen_parameter": 0.8, "slope_cm-1_per_GPa": 4.5, "kinetic_energy_and_motion": "B 63%, O 37%; stretches B–O"}, {"frequency_cm-1": 1099, "symmetry": "A1", "allowed_in": "Raman", "gruneisen_parameter": 0.87, "slope_cm-1_per_GPa": 5.1, "kinetic_energy_and_motion": "B 74%, O 26%; stretches B–O"}, {"frequency_cm-1": 1117, "symmetry": "E", "allowed_in": "Raman and infrared", "gruneisen_parameter": 0.85, "slope_cm-1_per_GPa": 5.0, "kinetic_energy_and_motion": "B 63%, O 36%; stretches B–O"}, {"frequency_cm-1": 1122, "symmetry": "A1", "allowed_in": "Raman", "gruneisen_parameter": 0.79, "slope_cm-1_per_GPa": 4.7, "kinetic_energy_and_motion": "B 82%, O 18%; stretches B–O"}, {"frequency_cm-1": 1142, "symmetry": "A2", "allowed_in": "neither Raman nor infrared", "gruneisen_parameter": 0.88, "slope_cm-1_per_GPa": 5.3, "kinetic_energy_and_motion": "B 65%, O 35%; stretches B–O"}, {"frequency_cm-1": 1163, "symmetry": "E", "allowed_in": "Raman and infrared", "gruneisen_parameter": 0.81, "slope_cm-1_per_GPa": 5.0, "kinetic_energy_and_motion": "B 71%, O 29%; stretches B–O"}, {"frequency_cm-1": 1196, "symmetry": "B1", "allowed_in": "Raman", "gruneisen_parameter": 0.75, "slope_cm-1_per_GPa": 4.7, "kinetic_energy_and_motion": "B 79%, O 21%; stretches B–O"}], "bulk_modulus_GPa": 189, "percent_change_of_axes_for_1_percent_of_volume": {"a": 0.3, "c": 0.4}}, "structure": {"cell": {"a": 11.483, "c": 5.626}, "sites": [["Cu", "4a", 0, 0, 0], ["Cu", "8d", 0.4182, 0.25, 0.125], ["B", "8d", 0.9995, 0.25, 0.125], ["B", "16e", 0.1477, 0.6851, 0.4473], ["O", "8d", 0.2528, 0.25, 0.125], ["O", "8d", 0.5837, 0.25, 0.125], ["O", "16e", 0.0697, 0.6588, 0.2448], ["O", "16e", 0.074, 0.1879, 0.2979]], "relaxed_in": "r²SCAN", "starting_structure": "a measured one from the Crystallography Open Database"}, "ground_state": {"method": "r²SCAN", "program": "dft", "energy_above_hull_meV_per_atom": 0, "magnetic_order": "ferrimagnetic", "kind_of_order_is_decided_in_this_method": false}, "notes_on_the_results": {"notes": ["A separate calculation of its harmonic spectrum, by frozen waves, found no imaginary mode at its own wavevectors.", "The remaining notes are on the crystal's structure and ground state.", "The magnetic order is undecided, since the lowest states are too close to rank with confidence.", "The gap depends on the order: in r²SCAN and on the same k-points, another state, with opposed spins and no net moment, has a gap that is 0.13 eV wider.", "Without a U, the gap in r²SCAN of a compound with moments on an open d shell can be several times too narrow."]}, "run_times": {"this_property": ["r²SCAN relaxation in a fixed cell, 5 runs (42 atoms, 160 k-points, spin-polarised): from 62 s (3 steps) to 2.8 min (5 steps) on 16 vCPUs (AMD EPYC), summing to 9.6 min.", "r²SCAN finite-difference Γ-point phonons with their ground state, 3 runs (42 atoms, 81 k-points, spin-polarised): 33 to 57 min each on 16 vCPUs, summing to 2.4 h.", "Together these used 41 vCPU-hours."]}}